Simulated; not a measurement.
{"formula": "La3YO6", "space_group": "R-3", "property": "point defect", "of": {"defect": "Mg on Y's site", "site": ["Y", "3a", 0, 0, 0]}, "method": {"name": "r²SCAN supercell at one k-point, searched from several starting structures in PBEsol, corrected for its size, and set against HSE06's band edges", "program": "VASP 6.6.1, with our DFT code for the band edges and the permittivity, and pydefect 0.10.1 for the correction", "known_error": "Twenty-four acceptors' levels were 0.26 eV from measured ones on average, and mostly too deep, and localised holes were up to 0.8 eV too deep; formation energies were 0.5 eV off for Schottky and Frenkel pairs, nearly all in halides, and a like calculation of neutral oxygen vacancies was 0.8 eV off."}, "notes": ["The remaining notes are on the crystal's structure and ground state.", "The gap in r²SCAN is typically 20 to 30% too narrow, by our tests."], "caution": "Some of these results are doubtful; see the notes after them.", "values": {"host_band_gap_eV": 5.38, "stable_charges": [1, 0, -1], "transition_levels": [{"charges": "+1/0", "above_valence_band_eV": null, "below_conduction_band_eV": null}, {"charges": "0/-1", "above_valence_band_eV": 1.07, "below_conduction_band_eV": 4.32, "kind": "hole localised at the defect"}], "formation_energy_with_fermi_level_at_valence_band_top_eV": {"+1": 1.23, "0": 1.97, "-1": 3.03}, "formation_energy_with_fermi_level_in_mid_gap_eV": 0.34, "growth_for_these_energies": {"favours_the_defect": "most", "chemical_potentials_from_elements_at_0_K_eV": {"Mg": -4.85, "Y": -8.03}, "in_equilibrium_with": ["O₂ gas at 1000 K and 1 bar", "solid Y₂O₃ from the Materials Project", "solid MgO from the Materials Project"]}, "unpaired_electrons": {"+1": 0, "0": 1, "-1": 0}, "capture_of_a_carrier": {"charge_before": 0, "captures": "electron", "zero_phonon_line_eV": 4.32, "relaxation_energy_eV": 1.22, "mean_phonon_energy_meV": 48, "huang_rhys_factor": 25.5, "classical_barrier_to_nonradiative_capture_eV": 1.96, "emission_peak_if_radiative_eV": 3.09, "emission_width_at_300_K_eV": 0.67}}, "structure": {"cell": {"a": 10.145, "c": 11.787}, "sites": [["La", "18f", 0.0384, 0.2661, 0.2089], ["Y", "3a", 0, 0, 0], ["Y", "3b", 0, 0, 0.5], ["O", "18f", 0.0274, 0.1845, 0.8776], ["O", "18f", 0.0303, 0.2121, 0.4056]], "relaxed_in": "r²SCAN", "starting_structure": "a calculated one from the Alexandria database"}, "ground_state": {"method": "r²SCAN", "program": "our DFT code", "energy_above_hull_meV_per_atom": 4, "magnetic_order": "none"}, "notes_on_the_results": {"notes": ["Charges from +3 to −1 were calculated, in a supercell of 60 atoms whose images lie 10.1 Å apart. There, at one mean-value k-point, away from Γ, VASP relaxed 17 defect structures with PBEsol, and then, with r²SCAN, the best at each charge that the defect held. A relaxation stops, often at its first step in the second functional, once it is predicted to gain under 4 meV more in the first or 8 meV in the second, and that gain is counted. One that runs out of steps may have up to 50 meV left. The size correction (after Kumagai and Oba) uses a static permittivity of 14.9 to 16.6 by axis. Of two sites it is on the one that is lowest at a charge of −1, by 0.55 eV in PBEsol. Its other charges were started only there, and on another site its levels may differ.", "Aligned by the mean electrostatic potential, HSE06's valence-band top lies 0.69 eV below r²SCAN's, and its conduction-band bottom 0.36 eV above r²SCAN's, whose gap is 4.34 eV with the supercell's settings. Unless it is said below, a deep level stays put while those edges move, so its depth changes by that edge's shift.", "The level (+1/0) isn't settled, since if the localised hole comes out too deep, it comes out too near the valence band. The crossing (+1/−1) doesn't depend on that, and lies 0.90 eV above the valence-band top. At the level (0/−1) the hole is localised on a pair of O that were 3.01 Å apart. Its energy is taken from the orbital that it empties, in the distorted cell with that orbital filled, since r²SCAN would spread it out, and moves with the valence-band top from r²SCAN to HSE06.", "At a charge of −1, it has 6 O at 2.20 to 2.22 Å, where Y had 6 O at 2.27 Å. At a charge of +1, it has 6 O at 2.01 to 2.32 Å, where Y had 6 O at 2.27 Å, and lies 0.3 Å off the site, and 2 O atoms have moved 0.7 to 0.8 Å off their sites, and two O have formed a bond of 1.53 Å. At a charge of 0 the defect has the localised hole. It is shared by two O, which close from 3.01 to 2.60 Å and hold 42% and 39% of its orbital.", "These energies put the crystal 4 meV per atom above its competing phases of other formulas, which is within the functional's error, so it is taken as level with them, which narrows the chemical potentials' range or fixes them.", "At a charge of 0 the defect can capture an electron from the conduction-band bottom, which frees 4.32 eV. The atoms then move, by 3.0 amu^½ Å in mass-weighted distance, and give 1.22 eV to phonons, so the emission peaks at 3.09 eV. Of that relaxation, 0.37 eV is the correction for the cell's size, mostly for the ions' polarisation beyond it. The motion and its forces are only those within the cell. By the forces that set off that motion, the phonons' mean energy is 48 meV, and so the Huang–Rhys factor is 25. That makes the band 0.57 eV wide at half its height in the cold, and 0.67 eV at 300 K. The two states' parabolas cross 2.0 eV up, which is the classical barrier to capture without light. Any error in HSE06's gap passes into these energies. Stiff modes rule the phonons' mean energy, so the Huang–Rhys factor is a lower bound. In our tests in GaN, this method's emission peaks were 0.15 to 0.9 eV too low.", "Much of the conduction-band bottom lies on La, whose 4f levels r²SCAN misplaces, so the defect's levels are less sure than usual.", "By this method a hole also traps itself in the perfect crystal, by 0.47 eV, so no more than the rest of its depth binds it to the defect.", "These numbers aren't settled, and are only for information. Counted from the valence-band top, the runs put the level (+1/0) at 0.74 eV.", "O₂ is taken as no richer than at 1000 K and 1 bar, and all else is at 0 K. With the Fermi level less than 2.35 eV below the conduction-band bottom its energy is below zero, so it would form until it had pushed the Fermi level back.", "The charge 0 is stable by only 0.16 eV, which is within this method's error, so it may not be stable at all. This Mg has no valence electron left to give once the defect's charge is −1, so at +1 the further holes are on the host's atoms. Only the nearest neighbours are listed, so longer bonds may be left out. HSE06 often makes so wide a gap too narrow, by a few tenths of an eV or, in the widest, by over 2 eV, so levels may lie further from one edge or both than is given, and one just inside the true gap may be missed. The edges' error also passes into the formation energies of charged states, and of those with a shallow or localised carrier.", "The remaining notes are on the crystal's structure and ground state.", "Learned potentials relaxed some other structures of this formula and put them higher, and DFT didn't calculate them, so one may still be lower."]}, "run_times": {"this_property": ["Our DFT code, r²SCAN single point (20 atoms, 32 k-points): 11 s on 4 vCPUs (Intel Xeon 6975P-C).", "Our DFT code, HSE06 single point with band energies (20 atoms, 3×3×3 k-mesh, bands at 1 k-point): 72 s on 16 vCPUs (AMD EPYC).", "Our DFT code, r²SCAN single point with band energies (20 atoms, 54 k-points, bands at 4 k-points): 6 s on 16 vCPUs (AMD EPYC).", "Our DFT code, r²SCAN DFPT Γ-point phonons, permittivity and Born charges with their ground state (20 atoms, 32 k-points, further k-points of its own for the field's response): 32 s on 16 vCPUs (AMD EPYC).", "pydefect, finite-size charge corrections, 22 runs: 2 to 4 s each on 4 vCPUs (AMD EPYC), summing to 53 s.", "Its runs, timed or not, include those on the perfect crystal, and any on an element, but not those behind its hull of competing phases."]}}